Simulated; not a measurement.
{"formula": "CrGa4", "space_group": "Im-3m", "property": "surface energy and work function", "of": {"face": "(2 1 1)", "terminations": ["2 Ga, with CrGa2 at 1.14 Å beneath it as cut", "CrGa2, with 2 Ga at 1.14 Å beneath it as cut"]}, "method": {"name": "r²SCAN on a slab", "program": "dft", "known_error": "In our r²SCAN tests, work functions were 0.2 eV too low on average and up to 0.7 (37 faces of 16 crystals), and five elements' mean surface energies within 21% of measurement; compounds' are untested."}, "notes": ["The slab has no spin, so any moment that Cr would take up at the face is left out.", "The surface stress is rough: in our test on one face of a metal, it went from 0.8 to 1.9 N/m with the mesh and the thickness.", "The cut breaks 20.8 Ga–Ga (2.80 Å) and 10.4 Cr–Ga (2.42 Å) bonds per nm², for the two new faces together.", "The slab's two sides differ, so its energy and stress are their means, and any pair of numbers is in the order of the terminations.", "The slab is bare and stoichiometric. A learned potential (PET-OMat) chose its cut and starting positions, from which r²SCAN relaxed it, with its middle held. A reconstruction may have been missed, and no other thickness was tried."], "caution": "Some of these results are doubtful; see the notes after them.", "values": {"mean_surface_energy_J_per_m2": 1.65, "work_function_eV": [4.46, 4.19], "mean_tensile_surface_stress_averaged_over_directions_N_per_m": 0.0, "outer_atoms_move_out_from_slab_middle_A": [{"Ga": -0.23}, {"Cr": -0.06, "Ga": {"least": -0.55, "greatest": 0.34}}]}, "structure": {"cell": {"a": 5.6}, "sites": [["Cr", "2a", 0, 0, 0], ["Ga", "8c", 0.25, 0.25, 0.25]], "relaxed_in": "r²SCAN", "starting_structure": "a calculated one from the Materials Project", "slab": {"atoms": 60, "thickness_A": 13.7, "surface_cell": {"a": 4.85, "b": 15.84, "gamma": 90.0}}}, "ground_state": {"method": "r²SCAN", "program": "dft", "energy_above_hull_meV_per_atom": 0, "magnetic_order": "none"}, "notes_on_the_results": {"notes": ["Relaxing forms new Ga–Ga bonds of 2.52 Å in place of severed ones, and doubles the face's cell.", "It moves Ga atoms by up to 1.8 Å, so the values are of a face that has rearranged, and may no longer end as it was cut."]}, "run_times": {"this_property": ["The learned potential PET-OMat, first guess at the structure, which DFT may not use (5 atoms): 9 s on 4 vCPUs (AMD EPYC).", "The learned potential PET-OMat, screening and relaxations of candidate slabs, 3 runs (at most 112 atoms): from 36 s (1 face) to 2.9 min (7 faces) on 16 vCPUs (Intel Xeon), summing to 4.5 min.", "r²SCAN relaxation in a fixed cell, 5 runs (cell with vacuum): from 26 s (30 atoms, 49 k-points, 5 steps) to 3.1 min (60 atoms, 24 k-points, 6 steps) on 16 vCPUs (AMD EPYC), summing to 6.9 min.", "r²SCAN single point, 8 runs: from 23 s (10 atoms, 1,190 k-points) to 3.1 min (60 atoms, 48 k-points, cell with vacuum) on 16 vCPUs (AMD EPYC), summing to 8.8 min.", "r²SCAN single point, 2 runs (5 atoms): 35 s (2,448 k-points) and 43 s (2,400 k-points) on 4 vCPUs (AMD EPYC).", "Together these used 5.5 vCPU-hours.", "These runs were for 5 cuts of its faces together."]}}